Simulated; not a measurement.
{"material": "amorphous SiO₂/largely crystalline HfO₂ with an oxide layer of 75% Ta and 25% Pr", "family": "dipole layers between amorphous silica and largely crystalline hafnia", "design": {"dopant": "Pr", "codopant": "Ta", "share": 75}, "added_cations_1e14_per_cm2": {"Pr": 1.81, "Ta": 5.44}, "method": "Learned potentials made this structure. NEP89 quenched the two films, and PET-MAD relaxed them, and then, with every mass set to 25 u, melted the middle of the stack at 5000 K, held it at 3200 K for 4.5 ps, cooled it to 1400 K in 9 ps and then to 100 K, and relaxed it. r²SCAN in our DFT code at 500 eV (PAW, Γ point, dipole correction) then relaxed it for up to 12 steps, towards 0.12 eV/Å. Atoms tagged 0 stayed where the potentials put them, and those tagged 2 moved as one body. The undoped stacks' and crystalline oxides' values were calculated beforehand in our DFT code, with the same PAW files. A threshold shift is the vacuum step of a blank, which is the same stack with a layer of HfO₂, less this stack's. The learned potential is poor for open 4f shells, so it melted La in place of Pr, and only the DFT relaxation tells the two apart. There Pr is trivalent, with its 4f electrons held in the core, so their levels are left out of the gap.", "check_against_measurements": "This method missed its check: for six elements, differences between mean shifts were 0.32 V off, where 0.25 was allowed and predicting no change gives 0.44. That supports a large change's direction, and not its size. The other quantities are unchecked. No measured shift was compared for Pr.", "limits": "There is no silicon channel, gate metal or fixed charge, and the layer was put at the interface by hand. The potentials have no explicit long-range electrostatics. PET-MAD's energies favour large dipoles more than r²SCAN's do, so it probably exaggerates differences between layers. The slab's free faces can set its gap. The melt's height is fixed by an assumed volume for each oxide, which the added thickness mostly repeats.", "note": "This is one small glass. Its step scatters from glass to glass by 0.6 to 1.2 V, depending on the layer, so only the mean of many is a prediction. A state's shares are as our DFT code divides it among the atoms, and another division would give other shares.", "caution": "Some of these results are doubtful; see the notes after them.", "zero_of_the_shifts": "The blank only adds HfO₂ to HfO₂, which should shift nothing, yet its vacuum step lies 0.26 ± 0.05 V from that of the stack with no layer, for an unknown cause. So the zero of these shifts is unsure by about that much, and those from the blank were mostly more negative than the measured ones. This layer's mean shift is negative from the blank and positive from the stack with no layer, so the calculation doesn't show which way it moves a threshold.", "threshold_shift_of_all_cells_V": {"mean": -0.26, "standard_error": 0.074, "cells": 127, "mean_from_the_stack_with_no_layer": 0.009}, "r2SCAN": {"vacuum_step_hafnia_less_silica_eV": -0.948, "slab_gap_eV": 4.155, "highest_filled_state_shares": {"Si": 0.0, "O": 0.96, "Hf": 0.02, "Pr": 0.01, "Ta": 0.01}, "lowest_empty_state_shares": {"Si": 0.0, "O": 0.38, "Hf": 0.37, "Pr": 0.0, "Ta": 0.23}, "threshold_shift_V": -0.905, "largest_force_left_eV_per_angstrom": 0.161, "dopants": {"Pr": {"effective_coordination_number": 4.75, "oxygen_bond_angstrom": 2.392, "share_of_its_oxygens_on_Si": 0.3, "share_of_its_oxygens_on_Hf": 0.3}, "Ta": {"effective_coordination_number": 4.75, "oxygen_bond_angstrom": 1.917, "share_of_its_oxygens_on_Si": 0.25, "share_of_its_oxygens_on_Hf": 0.42}}, "Si_O_Si_bridges": 44, "oxygens_on_one_Si": 8, "O_O_bonds": 0}, "structure_from_the_learned_potentials": {"cell_angstrom": [10.5, 10.5, 30.0], "elements": "Si Si Si O O O O O Si O O O O O O O O O Si O Si O O O Si O O O O O Si O Si O O Si Si O Si Si Si O O O Si O O O Si O O Si O Si Si O O O O O O O O Si O O O Si Si O Si Si Hf O O Hf Hf O Hf O O O O O O Hf O Hf O Hf Hf O O Hf Hf O O O O Hf O O Hf O O O O Hf Hf Hf O Hf O O O O O Hf O O O O O Hf O Hf Hf O Hf O O O Hf O Hf O O O O O Hf O O O O O O Pr O O Ta Ta O Ta O O Ta Ta O O O O O O O Ta O O Pr O", "tags": "10100011001001011011010010101011010110001111011001101101000110010101100012212221222112122222121212221112112111221111212111212122111122222121112111111111111111111111111111", "positions_angstrom": [[6.503, 8.129, 11.223], [5.356, 6.507, 6.055], [5.458, 1.718, 9.441], [4.18, 5.397, 5.894], [1.628, 4.806, 5.823], [1.114, 8.47, 7.989], [6.071, 0.588, 10.455], [5.736, 1.26, 13.087], [8.049, 5.33, 6.267], [6.78, 2.412, 8.72], [2.351, 0.307, 14.524], [6.089, 2.103, 6.203], [2.906, 4.525, 8.119], [6.268, 4.102, 11.694], [0.042, 10.028, 6.191], [0.271, 3.845, 11.917], [6.221, 6.654, 11.792], [6.75, 5.894, 5.462], [3.039, 5.56, 9.381], [8.054, 8.494, 11.081], [1.043, 8.726, 6.397], [5.625, 8.171, 9.855], [2.514, 9.02, 5.838], [9.442, 9.755, 8.523], [0.728, 1.824, 9.586], [4.476, 9.098, 7.742], [3.837, 0.135, 11.714], [7.927, 3.803, 6.776], [2.62, 2.27, 12.597], [8.487, 1.21, 6.972], [0.436, 4.535, 10.416], [2.026, 1.114, 10.201], [0.017, 8.71, 9.147], [9.946, 7.357, 12.592], [3.513, 2.834, 6.182], [1.722, 1.665, 13.887], [9.942, 2.371, 12.068], [0.571, 7.324, 5.737], [4.574, 1.642, 6.555], [4.758, 7.742, 8.575], [7.439, 3.842, 12.79], [10.011, 1.628, 10.635], [5.89, 9.178, 12.32], [4.325, 2.419, 10.448], [0.358, 5.767, 6.176], [1.013, 3.389, 9.467], [0.165, 9.166, 10.728], [5.62, 6.753, 7.638], [9.351, 6.058, 8.702], [1.692, 5.597, 10.369], [9.442, 4.976, 9.924], [4.083, 9.208, 6.161], [4.32, 5.289, 10.347], [9.496, 8.717, 11.862], [9.804, 0.37, 7.395], [9.665, 7.399, 9.42], [4.896, 7.964, 5.436], [0.142, 5.61, 7.797], [4.504, 1.344, 8.159], [8.396, 2.62, 12.324], [4.321, 5.47, 13.015], [0.369, 1.413, 8.099], [4.37, 0.25, 5.737], [5.235, 5.36, 11.708], [9.456, 5.36, 5.44], [9.202, 9.827, 13.021], [3.315, 7.041, 8.742], [3.193, 1.529, 11.233], [5.449, 0.187, 11.936], [8.207, 6.273, 7.588], [3.06, 4.377, 6.495], [7.349, 2.369, 7.184], [6.641, 10.307, 17.161], [9.804, 5.211, 24.508], [6.307, 8.018, 24.563], [7.935, 10.406, 20.415], [1.057, 9.169, 24.132], [9.806, 10.461, 24.509], [8.055, 3.918, 24.137], [4.997, 0.701, 18.627], [1.056, 7.699, 22.741], [1.054, 5.175, 22.55], [2.804, 5.211, 24.503], [2.817, 1.067, 20.939], [6.296, 1.197, 20.884], [2.806, 1.335, 23.033], [3.091, 9.21, 19.97], [8.058, 9.168, 24.136], [6.302, 2.768, 24.564], [6.305, 1.332, 23.038], [1.055, 3.919, 24.131], [8.053, 2.448, 22.75], [6.267, 6.31, 20.924], [2.806, 6.585, 23.033], [6.417, 7.514, 19.229], [4.564, 10.424, 22.551], [6.082, 9.13, 20.387], [2.806, 8.021, 24.559], [4.561, 5.175, 22.552], [4.556, 3.919, 24.134], [9.055, 5.242, 15.651], [2.812, 2.563, 17.302], [1.169, 0.016, 20.299], [8.056, 7.698, 22.747], [6.497, 3.801, 20.26], [0.73, 8.644, 19.621], [8.055, 5.172, 22.553], [2.575, 7.572, 19.009], [9.754, 7.392, 19.054], [0.312, 5.511, 16.567], [4.558, 7.699, 22.745], [9.803, 1.333, 23.036], [0.952, 1.016, 18.605], [7.7, 0.916, 18.705], [2.435, 5.083, 16.257], [5.998, 8.433, 17.451], [8.055, 10.423, 22.554], [6.155, 2.314, 18.882], [6.305, 5.209, 24.51], [9.788, 0.639, 20.864], [2.745, 6.417, 20.871], [9.815, 6.375, 20.902], [1.054, 10.424, 22.549], [8.181, 4.89, 20.513], [9.809, 8.02, 24.559], [4.522, 10.48, 20.44], [4.559, 9.169, 24.134], [1.053, 2.448, 22.742], [1.101, 4.833, 20.483], [7.987, 1.235, 14.74], [2.83, 3.909, 20.365], [1.115, 6.021, 18.801], [6.307, 6.582, 23.037], [4.556, 2.45, 22.744], [9.805, 6.584, 23.035], [6.306, 10.459, 24.512], [2.807, 10.462, 24.502], [4.467, 6.649, 18.992], [2.804, 2.771, 24.557], [3.126, 7.906, 14.442], [4.484, 5.034, 20.326], [10.092, 7.226, 17.168], [9.806, 2.77, 24.561], [8.289, 8.739, 19.329], [8.3, 9.634, 16.253], [4.804, 3.91, 18.45], [0.078, 0.881, 15.924], [2.288, 4.908, 13.74], [5.096, 5.559, 16.157], [6.801, 3.545, 14.219], [9.294, 10.412, 14.896], [4.025, 4.112, 16.671], [0.221, 1.49, 13.201], [9.122, 6.349, 14.104], [0.122, 3.653, 17.445], [1.562, 2.86, 14.941], [2.056, 9.054, 15.35], [1.05, 2.116, 17.083], [0.608, 6.101, 14.61], [4.449, 2.97, 15.228], [9.841, 3.841, 20.33], [7.706, 7.465, 14.474], [8.404, 5.128, 12.888], [6.431, 2.113, 16.856], [2.446, 8.51, 17.131], [6.096, 1.886, 14.907], [7.989, 6.151, 18.933], [0.281, 8.886, 14.974], [5.511, 7.491, 15.1], [5.616, 0.01, 15.499]]}, "structure_after_r2SCAN": {"cell_angstrom": [10.5, 10.5, 30.0], "elements": "Si Si Si O O O O O Si O O O O O O O O O Si O Si O O O Si O O O O O Si O Si O O Si Si O Si Si Si O O O Si O O O Si O O Si O Si Si O O O O O O O O Si O O O Si Si O Si Si Hf O O Hf Hf O Hf O O O O O O Hf O Hf O Hf Hf O O Hf Hf O O O O Hf O O Hf O O O O Hf Hf Hf O Hf O O O O O Hf O O O O O Hf O Hf Hf O Hf O O O Hf O Hf O O O O O Hf O O O O O O Pr O O Ta Ta O Ta O O Ta Ta O O O O O O O Ta O O Pr O", "tags": "10100011001001011011010010101011010110001111011001101101000110010101100012212221222112122222121212221112112111221111212111212122111122222121112111111111111111111111111111", "positions_angstrom": [[6.558, 8.137, 11.153], [5.356, 6.507, 6.055], [5.478, 1.694, 9.422], [4.18, 5.397, 5.894], [1.628, 4.806, 5.823], [1.114, 8.47, 7.989], [6.079, 0.508, 10.366], [5.826, 1.285, 12.926], [8.049, 5.33, 6.267], [6.78, 2.412, 8.72], [2.399, 0.308, 14.397], [6.089, 2.103, 6.203], [2.906, 4.525, 8.119], [6.347, 4.103, 11.55], [0.042, 10.028, 6.191], [0.313, 3.8, 11.89], [6.35, 6.64, 11.676], [6.75, 5.894, 5.462], [3.048, 5.561, 9.378], [8.08, 8.556, 10.967], [1.043, 8.726, 6.397], [5.618, 8.191, 9.838], [2.514, 9.02, 5.838], [9.442, 9.755, 8.523], [0.782, 1.812, 9.562], [4.476, 9.098, 7.742], [3.866, 0.101, 11.679], [7.927, 3.803, 6.776], [2.603, 2.257, 12.493], [8.487, 1.21, 6.972], [0.454, 4.517, 10.403], [2.092, 1.075, 10.113], [0.017, 8.71, 9.147], [9.965, 7.377, 12.48], [3.513, 2.834, 6.182], [1.718, 1.63, 13.778], [9.969, 2.337, 12.01], [0.571, 7.324, 5.737], [4.574, 1.642, 6.555], [4.758, 7.742, 8.575], [7.531, 3.867, 12.644], [10.06, 1.595, 10.586], [5.925, 9.144, 12.282], [4.375, 2.399, 10.445], [0.358, 5.767, 6.176], [1.057, 3.379, 9.458], [0.195, 9.198, 10.704], [5.62, 6.753, 7.638], [9.351, 6.058, 8.702], [1.712, 5.578, 10.373], [9.46, 4.95, 9.902], [4.083, 9.208, 6.161], [4.335, 5.284, 10.337], [9.496, 8.749, 11.8], [9.804, 0.37, 7.395], [9.694, 7.386, 9.427], [4.896, 7.964, 5.436], [0.142, 5.61, 7.797], [4.504, 1.344, 8.159], [8.422, 2.579, 12.24], [4.505, 5.546, 12.995], [0.369, 1.413, 8.099], [4.37, 0.25, 5.737], [5.333, 5.369, 11.634], [9.456, 5.36, 5.44], [9.108, 9.854, 12.931], [3.315, 7.041, 8.742], [3.228, 1.489, 11.174], [5.483, 0.148, 11.863], [8.207, 6.273, 7.588], [3.06, 4.377, 6.495], [7.349, 2.369, 7.184], [6.522, 10.136, 16.959], [9.65, 5.179, 24.194], [6.153, 7.986, 24.25], [7.803, 10.398, 20.071], [0.903, 9.137, 23.819], [9.652, 10.429, 24.195], [7.9, 3.887, 23.823], [4.91, 0.597, 18.299], [0.902, 7.667, 22.428], [0.9, 5.143, 22.236], [2.65, 5.18, 24.19], [2.699, 1.039, 20.635], [6.142, 1.147, 20.577], [2.652, 1.304, 22.72], [2.917, 9.15, 19.804], [7.904, 9.136, 23.823], [6.148, 2.737, 24.25], [6.151, 1.3, 22.725], [0.901, 3.887, 23.818], [7.899, 2.416, 22.437], [6.123, 6.257, 20.608], [2.652, 6.553, 22.72], [6.258, 7.443, 18.911], [4.41, 10.393, 22.237], [5.946, 9.085, 20.04], [2.652, 7.99, 24.245], [4.407, 5.144, 22.238], [4.402, 3.887, 23.82], [9.303, 4.941, 15.353], [2.98, 2.316, 16.947], [1.048, -0.062, 20.044], [7.902, 7.666, 22.434], [6.469, 3.714, 19.994], [0.562, 8.623, 19.267], [7.901, 5.14, 22.24], [2.432, 7.562, 18.756], [9.596, 7.374, 18.661], [0.455, 5.425, 16.353], [4.404, 7.668, 22.432], [9.649, 1.301, 22.723], [0.991, 0.952, 18.374], [7.526, 0.931, 18.338], [2.604, 4.964, 16.062], [5.882, 8.281, 17.065], [7.901, 10.391, 22.24], [5.983, 2.31, 18.648], [6.151, 5.177, 24.197], [9.636, 0.599, 20.533], [2.592, 6.389, 20.58], [9.68, 6.373, 20.556], [0.9, 10.392, 22.236], [8.04, 4.888, 20.203], [9.655, 7.989, 24.246], [4.377, 10.434, 20.127], [4.405, 9.137, 23.821], [0.899, 2.416, 22.429], [0.896, 4.809, 20.166], [7.955, 1.309, 14.772], [2.61, 3.888, 20.165], [1.0, 6.035, 18.493], [6.153, 6.551, 22.724], [4.402, 2.418, 22.431], [9.651, 6.552, 22.722], [6.152, 10.427, 24.199], [2.653, 10.43, 24.189], [4.312, 6.649, 18.716], [2.65, 2.739, 24.244], [3.209, 7.914, 14.27], [4.243, 5.043, 20.075], [9.989, 7.1, 16.791], [9.652, 2.739, 24.248], [8.133, 8.755, 18.935], [8.24, 9.55, 16.055], [4.563, 3.872, 18.387], [0.068, 0.859, 15.804], [2.444, 4.75, 13.643], [5.268, 5.401, 16.056], [6.867, 3.641, 14.072], [9.255, 10.424, 14.795], [4.2, 3.942, 16.449], [0.219, 1.412, 13.118], [9.257, 6.272, 13.979], [0.379, 3.638, 17.405], [1.509, 2.843, 14.799], [2.072, 9.029, 15.14], [1.17, 2.069, 16.887], [0.786, 6.108, 14.433], [4.353, 3.053, 14.726], [9.67, 3.8, 20.068], [7.792, 7.279, 14.404], [8.527, 5.127, 12.68], [6.008, 2.621, 16.631], [2.381, 8.498, 16.925], [6.074, 2.0, 14.714], [7.846, 6.143, 18.606], [0.292, 8.921, 14.748], [5.52, 7.2, 14.771], [5.57, 0.197, 15.385]]}, "notes_on_the_results": {"known_limit": "Where our DFT code holds a lanthanide's 4f shell in the core, it uses pslibrary's PAW files with an added f projector. That projector was set by agreement with VASP, so a repeat in VASP isn't wholly independent. "}, "run_times": ["melt and quench of 2 cells with the learned potential PET-MAD, 64 runs (170 atoms): 3,091 to 5,997 s each on 4 vCPUs (AMD EPYC, Intel Xeon).", "r²SCAN relaxation in our DFT code, 128 runs (170 atoms): 136 to 836 s each on 16 vCPUs (AMD EPYC, Intel Xeon).", "HSE06 single point in our DFT code, 4 runs (170 atoms): 491 to 578 s each on 16 vCPUs (AMD EPYC)."]}